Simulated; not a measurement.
{"formula": "AgInSe2", "space_group": "I-42d", "property": "point defect", "of": {"defect": "Se on In's site"}, "method": {"name": "HSE06 supercell at one k-point, with the atoms held where r²SCAN+rVV10 left them after a search in PBEsol, and corrected for its size", "program": "VASP 6.6.1, with our DFT code for the band gap and the permittivities, and pydefect 0.10.1 for the correction", "known_error": "This sort of defect wasn't checked systematically, but donors' levels deeper than 0.1 eV were 0.3 eV from measured ones on average, and anion vacancies' 0.5 eV."}, "notes": ["Only the nearest neighbours are listed, so longer bonds may be left out.", "The remaining notes are on the crystal's structure and ground state.", "r²SCAN+rVV10 puts Cu's and Ag's filled d levels too high, so such a compound's gap is typically 0.6 to 1.1 eV too narrow, and can close."], "caution": "Some of these results are doubtful; see the notes after them.", "structure": {"cell": {"a": 6.117, "c": 11.803}, "sites": [["Ag", "4a", 0, 0, 0], ["In", "4b", 0, 0, 0.5], ["Se", "8d", 0.2555, 0.25, 0.125]], "relaxed_in": "r²SCAN+rVV10", "starting_structure": "a measured one from the Crystallography Open Database"}, "values": {"host_band_gap_eV": 0.93, "stable_charges": [1, 0, -1], "transition_levels": [{"charges": "+1/0", "above_valence_band_eV": 0.42, "below_conduction_band_eV": 0.52}, {"charges": "0/-1", "above_valence_band_eV": 0.7, "below_conduction_band_eV": 0.23}]}, "ground_state": {"method": "r²SCAN+rVV10", "program": "our DFT code", "energy_above_hull_meV_per_atom": 0, "magnetic_order": "none"}, "notes_on_the_results": {"notes": ["Charges from +3 to −1 were calculated, in a supercell of 48 atoms whose images lie 11.3 Å apart. There, at one mean-value k-point, away from Γ, VASP relaxed 15 defect structures with PBEsol, and then, with r²SCAN+rVV10, the best at each charge that the defect held. A relaxation stops, often at its first step in the second functional, once it is predicted to gain under 4 meV more in the first or 8 meV in the second, and that gain is counted. One that runs out of steps may have up to 50 meV left. The size correction (after Kumagai and Oba) uses a static permittivity of 10.5 to 11.1 by axis, from our DFT code's perturbation theory with r²SCAN. That functional gives this crystal a direct gap of only 0.41 eV, so the permittivity is a rough one, from a coarse k-mesh that avoids the points of high symmetry.", "VASP then ran HSE06 on three of the defect's structures and on the perfect cell, with the atoms held. Those are the states that were stable in r²SCAN or might become so, and the hybrid hasn't tested any other charge. The valence-band top is the perfect cell's highest level, moved by r²SCAN's step from its k-point to the true top, and the gap of 0.9 eV is HSE06's by our DFT code.", "As the Fermi level rises through the gap, the defect's charge goes from +1 to 0, then −1. (+1/0) lies 0.42 eV above the valence-band top and 0.52 eV below the conduction-band bottom. (0/−1) lies 0.70 eV above the valence-band top and 0.23 eV below the conduction-band bottom.", "Counting from the valence-band top, the study from r²SCAN+rVV10's energies, in the same gap, has (+1/0) at 0.39 eV; (0/−1) at 0.71 eV.", "At a charge of +1, it has 4 Se at 2.60 Å, where In had 4 Se at 2.60 Å. At a charge of 0, with one unpaired electron and 75% of the atoms' spin on two Se, it has 4 Se at 2.55 to 3.08 Å, where In had 4 Se at 2.60 Å, and lies 0.7 Å off the site. At a charge of −1, it has 3 Se at 2.52 to 2.62 Å, where In had 4 Se at 2.60 Å, and lies 1.0 Å off the site.", "Not every starting structure settled in the search for a distortion that traps an electron at a charge of +1, so a lower state at a charge of 0 may have been missed."]}, "run_times": {"this_property": ["Our DFT code, r²SCAN single point, 2 runs (8 atoms): 8 s (75 k-points) and 14 s (200 k-points) on 4 vCPUs.", "Our DFT code, r²SCAN single point with band energies, 3 runs (8 atoms, 5×5×5 k-mesh): from 10 s (bands at 3 k-points) to 20 s (bands at 70 k-points) on 4 vCPUs (AMD EPYC), summing to 40 s.", "Our DFT code, HSE06 single point, 2 runs (8 atoms, 75 k-points): 35 to 37 s each on 16 vCPUs (AMD EPYC).", "Our DFT code, r²SCAN DFPT permittivity and Born charges with their ground state (8 atoms, 75 k-points): 2.3 min on 16 vCPUs (AMD EPYC).", "Our DFT code, r²SCAN DFPT Γ-point phonons with their ground state (8 atoms, 75 k-points): 11 min on 16 vCPUs (AMD EPYC).", "pydefect, finite-size charge corrections, 23 runs: 2 to 3 s each on 4 vCPUs (AMD EPYC), summing to 59 s.", "Its runs, timed or not, include those on the perfect crystal, and the semilocal search for the defect's structures."]}}